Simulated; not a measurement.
{"formula": "K3CeU2Se6", "space_group": "C2/m", "property": "effective masses", "method": {"name": "r²SCAN+rVV10 without spin–orbit coupling or phonons, as the bare bands' conductivity masses, averaged over each edge's carriers at 300 K", "program": "The DFT code and BoltzTraP2 26.3.1", "known_error": "We have no test on magnets or on bands as narrow as its holes', whose masses depend strongly on the functional, and whose real carriers often hop as small polarons."}, "notes": ["A carrier's mass is the harmonic mean over directions.", "The distance to the next band is the least at one k-point, among the states within 0.1 eV of the edge.", "A density-of-states mass is that of one band with both spins which would hold as many carriers.", "The moments are held in their order, which a real crystal may have lost at 300 K. Another order, even of nearly the same energy, can halve or double a heavy mass.", "Values are capped at 50 mₑ. A heavier mass is only rough, and the interpolation's noise can make it far too light.", "In reality an actinide's 5f bands are much changed by spin–orbit coupling and by correlation, which are left out, so the figures for any edge that is made of them are only a rough guide.", "Coordinates of k are in the reciprocal axes of the conventional cell.", "The remaining notes are on the crystal's structure and ground state.", "r²SCAN leaves the 4f electron of trivalent Ce at the Fermi level, which can make an insulator a metal. A partly filled 4f shell has several states in r²SCAN, and a calculation can end in one that is up to 0.1 eV per atom above the lowest.", "A partly filled 5f shell has several states in r²SCAN, and a calculation can end in one that is up to 0.1 eV per atom above the lowest, with another gap and another ranking of the magnetic orders.", "The ground state's moments on uranium are the spins alone, without the orbital moments that spin–orbit coupling brings. The real moments on uranium, and their order, may be quite different, or they may vanish.", "r²SCAN puts the filled 5f levels of uranium too high and the empty ones too low, so the real gap may be much wider than r²SCAN's.", "The ground state's two gaps alone don't show whether spin–orbit coupling has inverted the bands.", "With spin–orbit coupling a gap in r²SCAN+rVV10 is usually too narrow, unless the bands are inverted, so it needn't be nearer the real one than the gap without.", "r²SCAN+rVV10 can choose the wrong magnetic order, or give one to a crystal that really has none."], "caution": "Some of these results are doubtful; see the notes after them.", "structure": {"cell": {"a": 7.491, "b": 12.982, "c": 7.966, "beta": 108.29}, "sites": [["K", "2a", 0, 0, 0], ["K", "4g", 0, 0.3344, 0], ["Ce", "2d", 0, 0.5, 0.5], ["U", "4h", 0, 0.167, 0.5], ["Se", "4i", 0.2347, 0, 0.7135], ["Se", "8j", 0.2395, 0.3319, 0.7139]], "relaxed_in": "r²SCAN+rVV10", "starting_structure": "a calculated one from the Alexandria database"}, "values": {"electron_mass_mₑ": 0.48, "electron_masses_by_direction_mₑ": {"along a": 0.4, "along b": 0.41, "normal to the ab plane": 0.76}, "electron_density_of_states_mass_mₑ": 0.75, "effective_density_of_conduction_states_at_300_K_per_cm3": 1.6e+19, "conduction_bottom_at": "zone-boundary point k = (0.5, 0.5, −0.5)", "distance_to_the_next_conduction_band_of_its_spin_eV": 0.22, "distance_to_the_conduction_bottom_of_the_other_spin_eV": 0.39, "hole_mass_mₑ": 3.4, "hole_masses_by_direction_mₑ": {"along a": 2.3, "along b": 2.3, "normal to the ab plane": "over 50"}, "hole_density_of_states_mass_mₑ": 6.6, "effective_density_of_valence_states_at_300_K_per_cm3": 4.2e+20, "valence_top_at": "zone-boundary point k = (0, 1, 0)", "distance_to_the_next_valence_band_of_its_spin_eV": 0.0, "distance_to_the_valence_top_of_the_other_spin_eV": 2.19}, "ground_state": {"method": "r²SCAN+rVV10", "program": "dft", "energy_above_hull_meV_per_atom": 0, "magnetic_order": "ferromagnetic", "kind_of_order_is_decided_in_this_method": false}, "notes_on_the_results": {"notes": ["Spin–orbit coupling, which is left out, takes much of r²SCAN+rVV10's gap, so the real masses may be far from these, and even several times lighter.", "The conduction band comes within 0.02 eV of its bottom at the zone-boundary point k = (0, 1, 0) too.", "Holes, whose edge lies at the zone-boundary point k = (0, 1, 0): 2.29 mₑ along a, 2.32 along b and 57 normal to the ab plane, with a harmonic mean of 3.39. Their density-of-states mass, that of one band with both spins which would hold as many carriers as all their valleys do, is 6.58 mₑ. At the edge's own wavevector, the next band of its spin lies 0.11 eV lower. Among the states within 0.1 eV of the edge, that vertical distance falls to zero. The other spin's edge lies about 2.19 eV lower.", "HSE06 puts the valence top at zone-boundary point k = (0.5, 0.5, −0.5), so the holes' masses may differ from these.", "The gap of these bands, 0.29 eV, is well under HSE06's, 1.02, so their edges may be other states than the real ones, or have other shapes.", "The conduction band may be cerium's 4f, which r²SCAN misplaces.", "A check of the slopes at some points suggests that the interpolation makes the holes about 8% too heavy.", "The remaining notes are on the crystal's structure and ground state.", "The magnetic order is undecided, since an order that lay near or below parallel spins in rougher runs has no final run on this structure.", "Relaxing the crystal in its magnetic order failed or led to another order, so its structure is not its own minimum."]}, "run_times": {"this_property": ["r²SCAN+rVV10 single point with band energies, 5 runs (12 atoms, 120 k-points, spin-polarised): from 1.7 min (bands at 92 k-points) to 2.8 min (bands at 320 k-points) on 16 vCPUs (Intel Xeon), summing to 10 min.", "BoltzTraP2, band interpolation and Boltzmann transport (12 atoms, 12 bands, 623 irreducible k-points): 10 s on 4 vCPUs (AMD EPYC).", "Together these used 2.8 vCPU-hours."]}}